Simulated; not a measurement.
{"formula": "Cs3Nb2AsSe11", "space_group": "Cc", "property": "relaxed structure and ground state", "method": {"name": "optB88-vdW", "program": "VASP 6.6.1", "in_general": "The crystal is relaxed with density functional theory in VASP, a plane-wave PAW code, using optB88-vdW, a nonlocal van der Waals functional, with spin. DFT starts from a learned potential's guess (PET-MAD or PET-OMat) where that lies near the starting structure, and from the starting structure too where the guess goes far. A few collinear magnetic orders are tried wherever a moment survives, and the relaxation keeps the starting symmetry unless such an order lowers it. All this is at 0 K, for perfectly ordered crystals, without zero-point energy, spin–orbit coupling or a Hubbard U. VASP gives the energies, forces and stresses, and our own optimiser moves the atoms and the cell, with the stress corrected for the finite cutoff."}, "structure": {"cell": {"a": 15.368, "b": 13.81, "c": 10.233, "beta": 98.3}, "sites": [["Cs", "4a", 0, 0.0697, 0], ["Cs", "4a", 0.1061, 0.4209, 0.76], ["Cs", "4a", 0.249, 0.0757, 0.6688], ["Nb", "4a", 0.1969, 0.2328, 0.2735], ["Nb", "4a", 0.3776, 0.301, 0.0856], ["As", "4a", 0.4632, 0.1664, 0.8232], ["Se", "4a", 0.0269, 0.1666, 0.6678], ["Se", "4a", 0.0866, 0.3116, 0.0859], ["Se", "4a", 0.1137, 0.3392, 0.4329], ["Se", "4a", 0.1295, 0.0873, 0.3303], ["Se", "4a", 0.2037, 0.212, 0.017], ["Se", "4a", 0.2929, 0.4631, 0.0272], ["Se", "4a", 0.3005, 0.4059, 0.2499], ["Se", "4a", 0.3223, 0.2592, 0.4753], ["Se", "4a", 0.3642, 0.1708, 0.2894], ["Se", "4a", 0.3875, 0.1113, 0.0104], ["Se", "4a", 0.3945, 0.3241, 0.8314]], "relaxed_in": "optB88-vdW", "starting_structure": "a measured one from the Crystallography Open Database", "before_relaxation": {"space_group": "Cc", "cell": {"a": 15.254, "b": 13.748, "c": 10.187, "beta": 98.37}, "sites": [["Cs", "4a", 0, 0.0683, 0], ["Cs", "4a", 0.1088, 0.4239, 0.7581], ["Cs", "4a", 0.2521, 0.0761, 0.6726], ["Nb", "4a", 0.1986, 0.2302, 0.2736], ["Nb", "4a", 0.3805, 0.2973, 0.0875], ["As", "4a", 0.4662, 0.1649, 0.8272], ["Se", "4a", 0.0277, 0.1669, 0.6697], ["Se", "4a", 0.0895, 0.3078, 0.084], ["Se", "4a", 0.1156, 0.336, 0.4323], ["Se", "4a", 0.1316, 0.0873, 0.3293], ["Se", "4a", 0.2045, 0.2109, 0.0186], ["Se", "4a", 0.2949, 0.4583, 0.0279], ["Se", "4a", 0.3017, 0.4036, 0.2461], ["Se", "4a", 0.3247, 0.2558, 0.4738], ["Se", "4a", 0.3655, 0.17, 0.2918], ["Se", "4a", 0.3957, 0.1104, 0.0126], ["Se", "4a", 0.3973, 0.3198, 0.8341]]}}, "values": {"volume_Å3_per_atom": 31.61, "density_g_per_cm3": 4.72, "formation_energy_eV_per_atom": -0.806, "band_gap_eV": 1.09, "least_direct_gap_eV": 1.19, "magnetic_order": "none"}, "measured": ["Measured at an unlisted temperature: a = 15.254 Å, b = 13.748 Å, c = 10.187 Å and β = 98.37° (Do and Kanatzidis, Journal of Alloys and Compounds 381, 41, 2004; COD 1536475). The relaxed volume is 1.7% larger. In the measured cell, the relaxed fractional coordinates put every atom within 0.09 Å of its measured place."], "notes_on_the_results": {"notes": ["Relaxed Cs₃Nb₂AsSe₁₁: space group Cc, 34 atoms in the primitive cell, 31.61 Å³ per atom, 4.72 g/cm³", "Neighbours: Cs1 has 11 Se at 3.55 to 4.23 Å [1 more Se at 4.53 Å]. Cs2 has 10 Se at 3.55 to 4.09 Å and 1 As at 4.14 Å [1 more Se at 4.30 Å]. Cs3 has 10 Se at 3.47 to 4.30 Å and 1 As at 3.66 Å [2 more Se at 4.68 Å]. Nb1 has 7 Se at 2.37 to 2.90 Å [distorted NbSe₇ pentagonal bipyramid]. Nb2 has 7 Se at 2.37 to 2.93 Å [distorted NbSe₇ pentagonal bipyramid]. As has 3 Se (1 at 2.42, 1 at 2.43 and 1 at 2.50 Å) and 2 Cs at 3.66 and 4.14 Å. Se1 and Se4 have 1 Nb at 2.37 Å and 4 Cs at 3.47 to 3.79 Å. Se2 has 1 Se at 2.45 Å, 1 Nb at 2.61 Å (Se–Se–Nb 63°) and 3 Cs (1 at 3.66, 1 at 3.71 and 1 at 4.09 Å). Se3 has 1 As at 2.42 Å, 1 Nb at 2.66 Å (As–Se–Nb 102°) and 2 Cs at 3.55 and 3.75 Å. Se5 has 1 Se at 2.45 Å, 2 Nb at 2.66 and 2.93 Å and 4 Cs at 3.68 to 4.29 Å. Se6 and Se8 have 1 Se at 2.40 to 2.42 Å, 1 Nb at 2.62 to 2.64 Å (Se–Se–Nb 63 to 64°) and 2 Cs at 3.50 to 3.71 Å. Se7 and Se9 have 1 Se at 2.40 to 2.42 Å, 2 Nb at 2.63 to 2.90 Å and 2 Cs at 3.71 to 3.98 Å. Se10 and Se11 have 1 As at 2.43 to 2.50 Å, 1 Nb at 2.67 to 2.74 Å (As–Se–Nb 89 to 92°) and 3 Cs at 3.85 to 4.30 Å. The shortest Nb–Nb distance is 3.72 Å.", "Formation energy: −0.806 eV per atom, from bcc Cs (space group Im-3m), bcc Nb (space group Im-3m), grey As (space group R-3m) and trigonal Se (space group P3_121).", "Magnetism: no moments survive from a start with parallel spins.", "Band gap (optB88-vdW): 1.09 eV, indirect, from Γ to a point near k = (0.86, 0, −0.55). The least direct gap is 1.19 eV, at a point near k = (0.77, 0, −0.53). Here k is in the reciprocal axes of the conventional cell."]}, "run_times": {"this_calculation": ["The learned potential PET-MAD, first guess at the structure, which DFT may not use (34 atoms): 17 s on 4 vCPUs (AMD EPYC).", "VASP, optB88-vdW single point, 2 runs (34 atoms): 4.7 min (9 k-points, spin-polarised, light settings) and 6.7 min (24 k-points) on 32 vCPUs.", "The learned potential PET-OMat, finite-difference Hessian to precondition DFT's relaxation (34 atoms): 18 s on 4 vCPUs (AMD EPYC).", "VASP, optB88-vdW relaxation (34 atoms, 9 k-points, 5 steps): 12 min on 32 vCPUs (AMD EPYC).", "VASP, optB88-vdW single point with band energies (34 atoms, 12 k-points, bands at 133 k-points): 37 min on 32 vCPUs (AMD EPYC).", "Together these used 32 vCPU-hours."]}}